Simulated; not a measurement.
{"material": "YCo₃ on 4H-SiC(0001)", "family": "contacts to silicon carbide", "design": {"semiconductor": "4H-SiC", "face": "(0001)", "contact": "YCo3"}, "name": "YCo₃ on 4H-SiC(0001)", "semiconductor": "4H-SiC", "semiconductor_face": "(0001)", "contact": "YCo3", "contact_structure": "relaxed from COD 1539690", "contact_space_group": "R-3m", "spin": "parallel moments", "terminating_element": null, "segregated_element": null, "method": "Periodic cells of alternating semiconductor and contact, each with two interfaces and its own orientation of the contact, which takes the strain. The learned potential PET-MAD chose each cell's endings and arrangement. Our DFT code then relaxed all but the semiconductor's middle in r²SCAN (PAW, 480 eV). A barrier joins r²SCAN's Fermi level to the bulk's HSE06 band edges through the electrostatic potential in that middle, with spin–orbit coupling in the valence edge. It is the named face's, and the interface energy is the mean of that face's and the opposite one's. The interface energy is against the bulk semiconductor and the strained contact, whose strain energy is the learned potential's, at the chemical potentials given, which are in the middle of any range that is left free, and against the pure element for any added atoms. That with no reservoir has each cell at the potentials that favour it least, of those that the two crystals allow. A relaxation has settled once its forces are under 0.12 eV/Å and the next step promises under 0.03 eV, or once they are under 0.35 eV/Å and two steps have gained under 0.03 eV.", "check_against_measurements": {"summary": "This method failed its comparison with measurements on such contacts. Against 8 published barriers of cleanly laid or reacted contacts on bare 6H-SiC, it was 0.39 eV off (root mean square), and 0.18 eV too high on average. Seven more, on oxygen-covered 3C-SiC, were 0.71 eV too low. Over all 15, the difference between two contacts was 0.51 eV off, which is worse than the 0.41 eV of predicting none, and had the right sign in only 12 of 23 pairs that differ by 0.2 eV or more. Most compounds, and interface energies, are unchecked. The calculated gaps are 0.11 to 0.14 eV under the measured ones in Hara's thesis (Kyoto University). So these values are this method's, and aren't known to be a real contact's.", "properties": {}}, "notes": ["on this polar face the barrier is rough, as the potential's slope in the semiconductor's middle is followed in a straight line to the face", "every interface is clean and at 0 K; the search lets the outer 3 to 4 Å of each crystal mix, which for a reactive metal can take up most or all of the contact, as that may be only 11 Å thick", "the search is short and can miss the lowest arrangement, and the barriers have no image lowering or band bending", "the k-mesh is shifted to leave out the zone's centre, so states at a band's very edge aren't sampled; a negative barrier means that the Fermi level lies in the band, and its size is rough", "VASP supplied the band edges' small steps from the k-mesh to the true extrema, and the spin–orbit shift", "the learned potential has no spin; in r²SCAN the moments were set parallel and no other order was tried, though the real crystal may be antiferromagnetic or nonmagnetic", "the search could add or remove outer atoms, so the element that meets the contact needn't be the one that usually ends this face"], "caution": "Some of these results are doubtful; see the notes after them.", "electron_barrier_eV": 1.17, "hole_barrier_eV": 1.97, "hse06_band_gap_eV": 3.14, "interface_energy_J_per_m2": 1.3, "interface_energy_with_no_reservoir_J_per_m2": 1.58, "values_are": "means over the cells", "cells_without_a_result": 0, "barrier_standard_error_eV": 0.27, "barrier_standard_error_is": "from the 0.27 eV by which such a contact's cells usually scatter", "chemical_potentials_against_the_elements_eV": {"Si": -0.36, "C": -0.36, "Y": -0.24, "Co": -0.08}, "cells": [{"contact_face": "(10-11)", "contact_strains_percent": [4.9, -4.3], "area_angstrom2": 41.0, "formula": "C46Co27Si50Y9", "electron_barrier_eV": 1.17, "hole_barrier_eV": 1.97, "interface_energy_J_per_m2": 1.3, "rough_electron_barrier_at_the_opposite_face_eV": 1.79, "k_mesh": [6, 4, 1], "largest_force_eV_per_angstrom": 0.209, "relaxation_settled": false, "thickest_mixed_layer_angstrom": 1.5, "contact_atoms": 36, "contact_atoms_over_3.6_angstrom_from_the_semiconductors": 18, "structure_from_the_learned_potential": {"lattice_angstrom": [[0.0, 5.327, 0.0], [-7.689, -2.664, 0.0], [-2.958, 0.011, 36.932]], "species": ["Y", "Co", "Y", "Co", "Y", "Co", "Si", "Co", "Co", "Co", "Co", "Co", "Si", "Co", "Si", "Si", "Si", "C", "C", "C", "C", "C", "Si", "Si", "Si", "Si", "Si", "C", "C", "C", "C", "C", "Si", "Si", "Si", "Si", "Si", "C", "C", "C", "C", "C", "Si", "Si", "Si", "Si", "Si", "C", "C", "C", "C", "C", "Si", "Si", "Si", "Si", "Si", "C", "C", "C", "C", "C", "Si", "Si", "Si", "Si", "Si", "C", "C", "C", "C", "C", "Si", "Si", "Si", "Si", "Si", "C", "C", "C", "C", "C", "Si", "Si", "Si", "Si", "Si", "C", "C", "C", "C", "C", "Si", "Si", "Si", "Si", "Si", "C", "C", "C", "C", "C", "Si", "Si", "Si", "Si", "Si", "Co", "C", "Y", "Co", "Y", "Y", "Co", "Co", "Co", "Co", "Co", "Co", "Co", "Y", "Co", "Y", "Co", "Y", "Co", "Co", "Co", "Co", "Co", "Co", "Co"], "cartesian_positions_angstrom": [[-6.638, 2.523, -16.6], [-0.221, 2.507, -16.343], [-2.136, -0.279, -16.072], [-4.072, 2.593, -15.722], [-5.294, -0.06, -15.262], [-1.963, 2.287, -14.835], [-7.591, -1.265, -14.135], [-0.172, 3.652, -14.051], [-5.844, 2.636, -13.929], [-3.674, 1.38, -13.638], [-3.504, 3.72, -13.586], [-1.658, 0.228, -13.364], [-1.712, 2.711, -12.509], [-5.856, 0.507, -12.424], [-7.416, 2.274, -12.264], [-4.72, 2.542, -12.083], [-3.614, -0.074, -12.054], [-1.56, 2.658, -10.538], [-6.121, 0.016, -10.432], [-7.668, 2.639, -10.417], [-3.11, -0.005, -10.289], [-4.619, 2.686, -10.261], [-7.666, -0.876, -9.902], [-1.539, 4.426, -9.823], [-3.062, 1.786, -9.751], [-6.153, 1.735, -9.728], [-4.665, -0.867, -9.681], [-7.695, -0.891, -7.943], [-1.534, 4.424, -7.912], [-3.063, 1.784, -7.868], [-6.156, 1.772, -7.846], [-4.625, -0.884, -7.816], [-1.524, 0.88, -7.272], [-7.694, 0.871, -7.261], [-6.172, -1.775, -7.241], [-3.07, 3.556, -7.236], [-4.612, 0.897, -7.223], [-1.533, 0.883, -5.365], [-6.16, -1.774, -5.345], [-7.693, 0.88, -5.358], [-3.072, 3.553, -5.344], [-4.61, 0.895, -5.336], [-7.693, -0.89, -4.725], [-4.616, -0.887, -4.726], [-6.157, 1.775, -4.727], [-1.534, 4.439, -4.727], [-3.069, 1.776, -4.726], [-7.69, -0.888, -2.836], [-4.614, -0.888, -2.836], [-6.152, 1.776, -2.836], [-1.538, 4.44, -2.836], [-3.076, 1.776, -2.836], [-6.152, 0.0, -2.205], [-3.076, 0.0, -2.205], [-4.614, 2.664, -2.205], [0.0, 0.0, -2.205], [-1.538, 2.664, -2.205], [-6.152, 0.0, -0.312], [-3.076, 0.0, -0.312], [-4.614, 2.664, -0.312], [0.0, 0.0, -0.312], [-1.538, 2.664, -0.312], [-7.69, -0.888, 0.312], [-4.614, -0.888, 0.312], [-6.152, 1.776, 0.312], [-1.538, 4.44, 0.312], [-3.076, 1.776, 0.312], [-7.69, -0.888, 2.199], [-4.614, -0.888, 2.199], [-6.152, 1.776, 2.199], [-1.538, 4.44, 2.199], [-3.076, 1.776, 2.199], [-1.538, 0.888, 2.83], [-6.152, -1.776, 2.83], [-7.69, 0.888, 2.83], [-3.076, 3.552, 2.83], [-4.614, 0.888, 2.83], [-1.536, 0.89, 4.729], [-6.148, -1.774, 4.734], [-7.691, 0.893, 4.725], [-3.08, 3.551, 4.734], [-4.61, 0.887, 4.732], [-7.688, -0.88, 5.341], [-4.614, -0.884, 5.36], [-6.148, 1.772, 5.34], [-1.544, 4.441, 5.342], [-3.072, 1.774, 5.352], [-1.545, 4.442, 7.233], [-7.689, -0.876, 7.233], [-6.146, 1.765, 7.234], [-3.069, 1.775, 7.258], [-4.614, -0.882, 7.278], [-7.691, 2.668, 7.816], [-4.615, 2.656, 7.848], [-1.528, 2.676, 7.872], [-6.168, -0.002, 7.892], [-3.06, 0.002, 7.9], [-7.681, 2.667, 9.663], [-4.646, 2.644, 9.743], [-1.525, 2.688, 9.785], [-3.047, 0.01, 9.843], [-6.198, -0.003, 9.862], [-4.627, -0.919, 10.336], [-3.073, 1.849, 10.374], [-6.204, 1.816, 10.372], [-0.084, 1.687, 10.457], [-1.413, 4.46, 10.493], [-4.507, 2.733, 11.932], [-6.334, 2.294, 12.21], [-3.198, -0.005, 12.56], [-0.423, -0.141, 12.776], [-6.256, -0.25, 12.862], [-1.727, 2.627, 13.154], [-6.015, 2.469, 13.947], [-4.209, 3.828, 14.55], [-4.206, 1.211, 14.62], [-2.037, -0.132, 14.824], [-7.708, -1.529, 14.99], [-0.024, 3.889, 14.994], [-5.846, -0.152, 15.642], [-2.458, 2.52, 16.282], [-3.75, -0.172, 16.501], [-5.65, 2.529, 16.871], [-7.532, -0.122, 17.12], [-1.098, -0.14, 17.37], [-5.437, -0.142, 18.043], [-3.622, 3.746, 18.609], [-3.612, 1.241, 18.603], [-1.5, 2.52, 18.919], [-7.129, -1.377, 19.169], [-7.132, 1.105, 19.171], [-5.296, 2.472, 19.747]]}, "structure_relaxed_in_r2scan": {"lattice_angstrom": [[0.0, 5.327, 0.0], [-7.689, -2.664, 0.0], [-2.628, 0.004, 37.432]], "species": ["Y", "Co", "Y", "Co", "Y", "Co", "Si", "Co", "Co", "Co", "Co", "Co", "Si", "Co", "Si", "Si", "Si", "C", "C", "C", "C", "C", "Si", "Si", "Si", "Si", "Si", "C", "C", "C", "C", "C", "Si", "Si", "Si", "Si", "Si", "C", "C", "C", "C", "C", "Si", "Si", "Si", "Si", "Si", "C", "C", "C", "C", "C", "Si", "Si", "Si", "Si", "Si", "C", "C", "C", "C", "C", "Si", "Si", "Si", "Si", "Si", "C", "C", "C", "C", "C", "Si", "Si", "Si", "Si", "Si", "C", "C", "C", "C", "C", "Si", "Si", "Si", "Si", "Si", "C", "C", "C", "C", "C", "Si", "Si", "Si", "Si", "Si", "C", "C", "C", "C", "C", "Si", "Si", "Si", "Si", "Si", "Co", "C", "Y", "Co", "Y", "Y", "Co", "Co", "Co", "Co", "Co", "Co", "Co", "Y", "Co", "Y", "Co", "Y", "Co", "Co", "Co", "Co", "Co", "Co", "Co"], "cartesian_positions_angstrom": [[-6.758, 2.679, -16.542], [-0.253, 2.654, -16.524], [-2.259, -0.27, -16.125], [-4.09, 2.637, -15.738], [-5.333, 0.04, -15.218], [-1.901, 2.276, -15.009], [-7.532, -1.131, -13.98], [-0.388, 3.733, -13.963], [-5.825, 2.708, -13.9], [-3.655, 1.431, -13.674], [-3.202, 3.797, -13.633], [-1.618, 0.345, -13.375], [-1.712, 2.516, -12.427], [-5.968, 0.492, -12.433], [-7.413, 2.413, -12.251], [-4.595, 2.742, -12.123], [-3.572, -0.034, -12.081], [-1.568, 2.648, -10.494], [-6.132, 0.011, -10.394], [-7.665, 2.646, -10.404], [-3.126, -0.004, -10.29], [-4.626, 2.676, -10.279], [-7.677, -0.873, -9.858], [-1.544, 4.429, -9.82], [-3.072, 1.781, -9.734], [-6.159, 1.732, -9.727], [-4.67, -0.874, -9.678], [-7.7, -0.897, -7.922], [-1.537, 4.428, -7.906], [-3.073, 1.772, -7.857], [-6.163, 1.767, -7.838], [-4.625, -0.894, -7.812], [-1.532, 0.879, -7.262], [-7.703, 0.867, -7.256], [-6.174, -1.782, -7.237], [-3.071, 3.548, -7.24], [-4.618, 0.887, -7.223], [-1.537, 0.878, -5.356], [-6.165, -1.784, -5.339], [-7.699, 0.878, -5.352], [-3.07, 3.546, -5.345], [-4.616, 0.883, -5.334], [-7.696, -0.894, -4.727], [-4.617, -0.898, -4.728], [-6.159, 1.765, -4.726], [-1.539, 4.435, -4.728], [-3.075, 1.768, -4.729], [-7.69, -0.888, -2.836], [-4.614, -0.888, -2.836], [-6.152, 1.776, -2.836], [-1.538, 4.44, -2.836], [-3.076, 1.776, -2.836], [-6.152, 0.0, -2.205], [-3.076, 0.0, -2.205], [-4.614, 2.664, -2.205], [0.0, 0.0, -2.205], [-1.538, 2.664, -2.205], [-6.152, 0.0, -0.312], [-3.076, 0.0, -0.312], [-4.614, 2.664, -0.312], [0.0, 0.0, -0.312], [-1.538, 2.664, -0.312], [-7.69, -0.888, 0.312], [-4.614, -0.888, 0.312], [-6.152, 1.776, 0.312], [-1.538, 4.44, 0.312], [-3.076, 1.776, 0.312], [-7.69, -0.888, 2.199], [-4.614, -0.888, 2.199], [-6.152, 1.776, 2.199], [-1.538, 4.44, 2.199], [-3.076, 1.776, 2.199], [-1.538, 0.888, 2.83], [-6.152, -1.776, 2.83], [-7.69, 0.888, 2.83], [-3.076, 3.552, 2.83], [-4.614, 0.888, 2.83], [-1.534, 0.889, 4.725], [-6.151, -1.78, 4.736], [-7.69, 0.887, 4.723], [-3.079, 3.549, 4.733], [-4.614, 0.888, 4.724], [-7.686, -0.884, 5.346], [-4.615, -0.881, 5.352], [-6.153, 1.765, 5.345], [-1.541, 4.441, 5.34], [-3.072, 1.768, 5.343], [-1.537, 4.447, 7.227], [-7.679, -0.882, 7.235], [-6.148, 1.763, 7.234], [-3.066, 1.773, 7.232], [-4.605, -0.88, 7.259], [-7.685, 2.666, 7.84], [-4.61, 2.657, 7.83], [-1.53, 2.673, 7.856], [-6.153, -0.007, 7.903], [-3.058, 0.007, 7.901], [-7.681, 2.67, 9.692], [-4.639, 2.652, 9.691], [-1.536, 2.688, 9.738], [-3.044, 0.014, 9.838], [-6.181, -0.004, 9.876], [-4.596, -0.941, 10.356], [-3.081, 1.867, 10.38], [-6.179, 1.836, 10.394], [-0.095, 1.721, 10.443], [-1.436, 4.434, 10.454], [-4.35, 2.674, 12.243], [-6.247, 2.174, 12.223], [-3.112, 0.012, 12.558], [-0.364, -0.159, 12.858], [-6.188, -0.278, 12.779], [-1.622, 2.631, 13.156], [-5.852, 2.392, 14.1], [-4.063, 3.841, 14.703], [-4.017, 1.264, 14.741], [-1.886, -0.107, 14.993], [-7.592, -1.509, 15.176], [0.056, 3.911, 15.216], [-5.777, -0.09, 15.687], [-2.212, 2.561, 16.421], [-3.606, -0.122, 16.654], [-5.437, 2.564, 17.1], [-7.274, -0.13, 17.46], [-0.964, -0.113, 17.718], [-5.152, -0.032, 18.426], [-3.308, 3.882, 18.864], [-3.288, 1.267, 18.856], [-1.272, 2.59, 19.232], [-6.949, -1.413, 19.569], [-7.003, 1.191, 19.573], [-5.075, 2.373, 20.022]]}}], "notes_on_the_results": {"notes": ["the relaxation of cell 1 stopped before it had settled, so those values aren't a fully relaxed interface's", "in its cell the two crystals have mixed, so the interface isn't abrupt: the barrier there is that of the mixed layer found, and not of the contact's own crystal and face, and the interface energy includes the heat of that reaction, as far as this thin cell and short search let it go", "the search could add or remove atoms at the chemical potentials given, as if from a reservoir, and the interface energy includes what that gained; had the two crystals been their only source, with pure elements left over, the same cells would give 1.58 J/m², or less if those elements reacted in turn", "the learned potential has this contact's own cell up to 4% from r²SCAN's, so its choice of cells, and the strain energy that the interface energy rests on, are less sure"]}, "run_times": ["structure search with the learned potential PET-MAD, 2 runs (81 to 132 atoms): 562 to 826 s each on 16 vCPUs (AMD EPYC).", "r²SCAN relaxation in our DFT code (132 atoms): 2,146 s on 16 vCPUs (Intel Xeon).", "r²SCAN single point in our DFT code (132 atoms): 5,156 s on 16 vCPUs (Intel Xeon)."]}